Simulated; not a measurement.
{"formula": "HfS2", "space_group": "P-3m1", "property": "a dopant's or impurity's charge states, levels and formation energy", "of": {"defect": "Ge on Hf's site"}, "series": ["Guests on Hf's site in HfS2 (P-3m1)", "Ge on Hf's site in different crystals"], "results": {"r²SCAN+rVV10": {"method": {"name": "r²SCAN+rVV10 supercell at one k-point, searched from several starting structures in PBEsol, corrected for its size, and set against HSE06's band edges, with the energies of the states that are stable or nearly so from a larger supercell of 108 atoms at four k-points", "program": "VASP 6.6.1 for the supercells and the alignment of the band edges, and our DFT code for the host's permittivities, gap in HSE06 and competing phases, with our own scripts for the search, the relaxations and the size correction", "known_error": "As it's run here, against 16 measured levels of s and p elements on a site (12 in Si or Ge), this method was 0.09 eV off on average, or 7% of the gap (34% at worst), where guessing mid-gap is 31% off. That passed our mark. It gave no value for 2 more. The tests of the method as it's run here weren't blind: the calculation, and our rules for which values count, were refined after results on those cases had been seen, though nothing was fitted to them. Formation energies were checked only for 8 interstitial 3d metals in Si, and were 0.43 eV (16%) from measured ones on average, and mostly too low.", "formation_energies": "They are VASP's, all lowered by 0.08 eV, which is our DFT code's difference from it on single points at a charge of 0, each with its own elements. That is because VASP's PAW files here are lighter."}, "values": {"host_band_gap_in_HSE06_eV": 1.85, "stable_charges": [2, 0, -1, -2], "transition_levels": [{"charges": "+2/0", "above_valence_band_eV": 0.04, "below_conduction_band_eV": 1.82}, {"charges": "0/-1", "above_valence_band_eV": 1.11, "below_conduction_band_eV": 0.75}, {"charges": "-1/-2", "above_valence_band_eV": 1.18, "below_conduction_band_eV": 0.68}], "formation_energy_with_fermi_level_at_valence_band_top_eV": {"+2": 1.02, "0": 1.09, "-1": 2.2, "-2": 3.38}, "formation_energy_with_fermi_level_in_mid_gap_eV": 1.09, "growth_for_these_energies": {"favours_the_defect": "most", "chemical_potentials_from_elements_at_0_K_eV": {"Ge": 0.0, "Hf": -4.21}, "in_equilibrium_with": ["solid GeS₂ from the Materials Project"]}, "unpaired_electrons": {"+2": 0, "0": 0, "-1": 1, "-2": 0}, "capture_of_a_carrier": {"check_of_the_relaxation_energy": {"method": "r²SCAN+rVV10 in VASP, on its own structures, corrected for each cell's size", "in_the_first_supercell_at_one_k_point_eV": 0.35, "in_108_atoms_with_four_k_points_eV": 0.36}, "charge_before": -1, "captures": "hole", "zero_phonon_line_eV": 1.11, "relaxation_energy_eV": 0.35, "mean_phonon_energy_meV": 33, "huang_rhys_factor": 10.8, "classical_barrier_to_nonradiative_capture_eV": 0.4, "emission_peak_if_radiative_eV": 0.75, "emission_width_at_300_K_eV": 0.34}}, "bader_charges": {"method": "Bader's partition of r²SCAN+rVV10's density in our DFT code, on VASP's structures and spins, in units of e. They are usually much smaller than formal charges.", "by_the_cell's_charge": {"+2": {"guest": 1.42, "atom_that_it_replaces": 2.25, "nearest_neighbours": [{"element": "S", "count": 4, "mean_charge": -0.78, "in_the_perfect_crystal": -1.12}]}, "0": {"guest": 1.44, "atom_that_it_replaces": 2.25, "nearest_neighbours": [{"element": "S", "count": 6, "mean_charge": -0.99, "in_the_perfect_crystal": -1.12}]}, "−1": {"guest": 1.23, "atom_that_it_replaces": 2.25, "nearest_neighbours": [{"element": "S", "count": 6, "mean_charge": -1.02, "in_the_perfect_crystal": -1.12}]}, "−2": {"guest": 1.0, "atom_that_it_replaces": 2.25, "nearest_neighbours": [{"element": "S", "count": 6, "mean_charge": -1.06, "in_the_perfect_crystal": -1.12}]}}}, "second_code": {"method": "Our DFT code repeated the stable states in r²SCAN+rVV10 as single points on VASP's structures and spins, with its own PAW files and its own energies of the elements. It then searched each for a lower electronic state, with the spin free and the atoms held. The structures, the band edges, any change in a larger supercell and any hydrogen-like estimate are taken from the first calculation, so those aren't checked.", "levels_above_valence_band": {"(+2/0)": {"VASP_eV": 0.04, "dft_eV": 0.02, "difference_as_percent_of_the_gap": -0.6}, "(0/−1)": {"VASP_eV": 1.11, "dft_eV": 1.1, "difference_as_percent_of_the_gap": -0.4}, "(−1/−2)": {"VASP_eV": 1.18, "dft_eV": 1.17, "difference_as_percent_of_the_gap": -0.5}}, "formation_energy_from_the_elements_in_mid_gap": {"VASP_eV": 5.39, "dft_eV": 5.31, "difference_as_percent": -1.5}, "search_by_charge": {"+2": "It found no state more than 0.05 eV lower.", "0": "It found no state more than 0.05 eV lower.", "−1": "It found no state more than 0.05 eV lower.", "−2": "It found no state more than 0.05 eV lower."}}, "g0w0": {"method": "Our DFT code ran G₀W₀ from r²SCAN, without spin–orbit coupling, on the host's own cell, with a k-mesh of 5×5×3, and on the defect's closed shells, with the supercell's 54 sites and one k-point. A closed shell's quasiparticle gives the level with the atoms held, and our own code corrects that for the cell's size, taking its charge as a point. VASP's energy of the relaxation that follows is added where an electron leaves, and subtracted where one arrives. A level that takes several electrons at once is the mean of its steps. These levels weren't converged in the cell's size or checked against measurements, and a d or f level can depend strongly on the functional from which G₀W₀ starts.", "host's_gap_eV": 2.15, "levels": {"(0/−1)": {"r²SCAN+rVV10's_level_as_percent_of_HSE06's_gap": 60, "G₀W₀'s_level_above_its_valence_band_eV": 1.25, "as_percent_of_its_gap": 58, "steps": [{"from_charge": 0, "to_charge": -1, "G₀W₀'s_level_with_the_atoms_held_eV": 1.59, "r²SCAN+rVV10's_relaxation_energy_eV": 0.32, "change_in_a_larger_supercell_eV": -0.01}]}, "(−1/−2)": {"r²SCAN+rVV10's_level_as_percent_of_HSE06's_gap": 63, "G₀W₀'s_level_above_its_valence_band_eV": 1.39, "as_percent_of_its_gap": 65, "steps": [{"from_charge": -2, "to_charge": -1, "G₀W₀'s_level_with_the_atoms_held_eV": 1.27, "r²SCAN+rVV10's_relaxation_energy_eV": 0.39, "change_in_a_larger_supercell_eV": -0.27}]}}}}, "HSE06": {"method": {"name": "HSE06 supercell at one k-point, with the atoms relaxed from where r²SCAN+rVV10 left them after a search in PBEsol, and corrected for its size, with r²SCAN+rVV10's changes of energy in a larger supercell of 108 atoms at four k-points", "program": "Our DFT code, after the semilocal runs in VASP 6.6.1, with our own scripts for the search, the relaxations and the size correction", "known_error": "As it's run here, against 18 measured levels of s and p elements on a site (13 in Si or Ge), this method was 0.08 eV off on average, or 9% of the gap (36% at worst), and mostly too high, where guessing mid-gap is 32% off. That passed our mark. The tests of the method as it's run here weren't blind: the calculation, and our rules for which values count, were refined after results on those cases had been seen, though nothing was fitted to them."}, "values": {"host_band_gap_eV": 1.86, "stable_charges": [2, 0, -1, -2], "transition_levels": [{"charges": "+2/0", "above_valence_band_eV": 0.11, "below_conduction_band_eV": 1.75}, {"charges": "0/-1", "above_valence_band_eV": 1.21, "below_conduction_band_eV": 0.65}, {"charges": "-1/-2", "above_valence_band_eV": 1.26, "below_conduction_band_eV": 0.61}], "capture_of_a_carrier": {"check_of_the_relaxation_energy": {"method": "r²SCAN+rVV10 in VASP, on its own structures, corrected for each cell's size", "in_the_first_supercell_at_one_k_point_eV": 0.35, "in_108_atoms_with_four_k_points_eV": 0.36}, "charge_before": -1, "captures": "hole", "zero_phonon_line_eV": 1.21, "relaxation_energy_eV": 0.41, "mean_phonon_energy_meV": 35, "huang_rhys_factor": 11.7, "classical_barrier_to_nonradiative_capture_eV": 0.4, "emission_peak_if_radiative_eV": 0.8, "emission_width_at_300_K_eV": 0.37}}}, "DD-RSH-CAM": {"method": {"name": "DD-RSH-CAM supercell at one k-point, with the atoms relaxed from where r²SCAN+rVV10 left them after a search in PBEsol, and corrected for its size, with r²SCAN+rVV10's changes of energy in a larger supercell of 108 atoms at four k-points", "program": "Our DFT code, after the semilocal runs in VASP 6.6.1, with our own scripts for the search, the relaxations and the size correction", "known_error": "As it's run here, against 16 measured levels of s and p elements on a site (13 in Si or Ge), this method was 0.10 eV off on average, or 10% of the gap (42% at worst), and mostly too high, where guessing mid-gap is 31% off. That passed our mark. It gave no value for 2 more. The tests of the method as it's run here weren't blind: the calculation, and our rules for which values count, were refined after results on those cases had been seen, though nothing was fitted to them."}, "values": {"host_band_gap_eV": 2.07, "stable_charges": [2, 0, -1, -2], "transition_levels": [{"charges": "+2/0", "above_valence_band_eV": 0.22, "below_conduction_band_eV": 1.85}, {"charges": "0/-1", "above_valence_band_eV": 1.37, "below_conduction_band_eV": 0.69}, {"charges": "-1/-2", "above_valence_band_eV": 1.44, "below_conduction_band_eV": 0.62}], "capture_of_a_carrier": {"check_of_the_relaxation_energy": {"method": "r²SCAN+rVV10 in VASP, on its own structures, corrected for each cell's size", "in_the_first_supercell_at_one_k_point_eV": 0.35, "in_108_atoms_with_four_k_points_eV": 0.36}, "charge_before": -1, "captures": "hole", "zero_phonon_line_eV": 1.37, "relaxation_energy_eV": 0.39, "mean_phonon_energy_meV": 35, "huang_rhys_factor": 11.1, "classical_barrier_to_nonradiative_capture_eV": 0.62, "emission_peak_if_radiative_eV": 0.98, "emission_width_at_300_K_eV": 0.36}}}}, "agreement": "The functionals r²SCAN+rVV10, HSE06 and DD-RSH-CAM agree that this defect can turn positive (a donor level) or negative (an acceptor level), and that it is stable at a charge of +2, 0, −1 and −2. A level counts here however deep it is, and needn't dope the crystal. Of the levels that can be compared, (+2/0) differs most: r²SCAN+rVV10, HSE06 and DD-RSH-CAM put it 2%, 6% and 11% of the way up their gaps, and differ by 9% of the gap. These results aren't independent: the hybrids start from r²SCAN+rVV10's structures and spins, or from each other's, and try no other charge, and r²SCAN+rVV10 takes HSE06's band edges.", "formation_energy_from_the_elements_in_mid_gap": {"about": "The guest comes from its element at 0 K, and any atom that it replaces returns to its own, so no compound limits their chemical potentials. The Fermi level is in the middle of HSE06's gap, and each method has its own lowest charge there. The elements have r²SCAN's structures and magnetic orders in each method, but for weak moments and moves worth under 0.05 eV, and any change that r²SCAN found in a larger supercell is added in each. Unless it's noted otherwise, the r²SCAN and rev-vdW-DF2 values are VASP's, shifted by our DFT code's difference from it on single points in r²SCAN. The HSE06 value comes from the same code and supercells as its levels, with no dispersion forces. The rev-vdW-DF2 value comes from single points in VASP on r²SCAN's structures and spins, at each charge within 0.5 eV of the lowest in r²SCAN. HSE06's and rev-vdW-DF2's formation energies haven't been checked against measurements. HSE06's value rests on elemental Hf, and a hybrid is poorly suited to a metal with partly filled d bands.", "r²SCAN+rVV10": {"program": "VASP, shifted towards our DFT code", "charge": 0, "energy_eV": 5.31}, "HSE06": {"program": "our DFT code", "charge": 0, "energy_eV": 5.27, "by_charge_with_fermi_level_at_valence_band_top_eV": {"+2": 5.05, "0": 5.27, "−1": 6.48, "−2": 7.74}}, "rev-vdW-DF2": {"program": "VASP, shifted towards our DFT code", "charge": 0, "energy_eV": 4.76}, "agreement": {"on_the_sign": "they agree", "spread_eV": 0.55, "spread_as_percent_of_the_mean_size": 11}}, "explaining_quantities": {"about": "These are for the first supercell, and the charges that came out stable, except those whose energy is only an estimate. Each functional relaxes from the last one's structure, and stops once it's predicted to gain under 8 meV more (16 in r²SCAN, after its first step), so distances may be a few hundredths of an Å off its own minimum, or still the last one's. One k-point can split bonds that should be equal, by as much as 6% for a soft centre in a narrow gap, and so a splitting of that size doesn't show a real distortion. A guest's move off its site may be false too. Orbitals are Kohn–Sham ones at the supercell's one k-point, which misses the band edges, and count from that functional's own valence-band top with no correction for the cell's charge, so they aren't transition levels. The nearest atoms needn't all be bonded.", "host_band_edges_on_r²SCAN+rVV10's_structure_with_the_mean_potentials_aligned": {"r²SCAN+rVV10": {"valence_band_top_eV": 0.0, "conduction_band_bottom_eV": 1.35}, "HSE06": {"valence_band_top_eV": -0.3, "conduction_band_bottom_eV": 1.55}}, "host_static_permittivity_in_r²SCAN_principal_values": [5.4, 35.5, 35.5], "r²SCAN+rVV10": {"moments_and_shares": "within VASP's atomic spheres", "nearest_atoms_of_the_replaced_atom_Å": {"S": [2.54, 2.54, 2.54, 2.54, 2.54, 2.54]}, "by_charge": {"+2": {"nearest_atoms_Å": {"S": [2.23, 2.23, 2.24, 2.27, 3.17, 3.49]}, "guest_off_its_site_Å": 0.8, "largest_move_of_a_host_atom_Å": 1.62, "the_cell's_moment_μB": 0, "highest_filled_orbital": {"eV": -0.24, "percent_on_the_guest": 0}, "lowest_empty_orbital": {"eV": 0.84, "percent_on_the_guest": 6}}, "0": {"nearest_atoms_Å": {"S": [2.43, 2.43, 2.44, 2.45, 2.44, 2.45]}, "guest_off_its_site_Å": 0.01, "largest_move_of_a_host_atom_Å": 0.11, "the_cell's_moment_μB": 0, "highest_filled_orbital": {"eV": -0.18, "percent_on_the_guest": 0}, "lowest_empty_orbital": {"eV": 0.78, "percent_on_the_guest": 23}}, "-1": {"nearest_atoms_Å": {"S": [2.49, 2.49, 2.49, 2.5, 2.5, 2.51]}, "guest_off_its_site_Å": 0.01, "largest_move_of_a_host_atom_Å": 0.05, "the_cell's_moment_μB": 1, "moment_on_the_guest_μB": 0.19, "highest_filled_orbital": {"eV": 0.85, "percent_on_the_guest": 25}, "lowest_empty_orbital": {"eV": 1.09, "percent_on_the_guest": 25}}, "-2": {"nearest_atoms_Å": {"S": [2.55, 2.55, 2.57, 2.58, 2.58, 2.59]}, "guest_off_its_site_Å": 0.01, "largest_move_of_a_host_atom_Å": 0.06, "the_cell's_moment_μB": 0, "highest_filled_orbital": {"eV": 1.12, "percent_on_the_guest": 27}, "lowest_empty_orbital": {"eV": 1.37, "percent_on_the_guest": 0}}}}, "HSE06": {"moments_and_shares": "Hirshfeld's and Voronoi's, in our DFT code", "nearest_atoms_of_the_replaced_atom_Å": {"S": [2.54, 2.54, 2.54, 2.54, 2.54, 2.54]}, "by_charge": {"+2": {"nearest_atoms_Å": {"S": [2.21, 2.22, 2.23, 2.24, 3.15, 3.48]}, "guest_off_its_site_Å": 0.79, "largest_move_of_a_host_atom_Å": 1.61, "the_cell's_moment_μB": 0, "highest_filled_orbital": {"eV": -0.26, "percent_on_the_guest": 0}, "lowest_empty_orbital": {"eV": 1.4, "percent_on_the_guest": 4}}, "0": {"nearest_atoms_Å": {"S": [2.41, 2.42, 2.42, 2.42, 2.43, 2.43]}, "guest_off_its_site_Å": 0.01, "largest_move_of_a_host_atom_Å": 0.13, "the_cell's_moment_μB": 0, "highest_filled_orbital": {"eV": -0.2, "percent_on_the_guest": 0}, "lowest_empty_orbital": {"eV": 1.35, "percent_on_the_guest": 15}}, "-1": {"nearest_atoms_Å": {"S": [2.48, 2.48, 2.48, 2.49, 2.49, 2.49]}, "guest_off_its_site_Å": 0.01, "largest_move_of_a_host_atom_Å": 0.07, "the_cell's_moment_μB": 1, "moment_on_the_guest_μB": 0.18, "highest_filled_orbital": {"eV": 1.01, "percent_on_the_guest": 17}, "lowest_empty_orbital": {"eV": 1.63, "percent_on_the_guest": 17}}, "-2": {"nearest_atoms_Å": {"S": [2.55, 2.55, 2.57, 2.57, 2.58, 2.59]}, "guest_off_its_site_Å": 0.01, "largest_move_of_a_host_atom_Å": 0.07, "the_cell's_moment_μB": 0, "highest_filled_orbital": {"eV": 1.23, "percent_on_the_guest": 20}, "lowest_empty_orbital": {"eV": 1.88, "percent_on_the_guest": 0}}}}, "DD-RSH-CAM": {"moments_and_shares": "Hirshfeld's and Voronoi's, in our DFT code", "nearest_atoms_of_the_replaced_atom_Å": {"S": [2.54, 2.54, 2.54, 2.54, 2.54, 2.54]}, "by_charge": {"+2": {"nearest_atoms_Å": {"S": [2.22, 2.22, 2.23, 2.24, 3.15, 3.48]}, "guest_off_its_site_Å": 0.79, "largest_move_of_a_host_atom_Å": 1.61, "the_cell's_moment_μB": 0, "highest_filled_orbital": {"eV": -0.27, "percent_on_the_guest": 0}, "lowest_empty_orbital": {"eV": 1.63, "percent_on_the_guest": 4}}, "0": {"nearest_atoms_Å": {"S": [2.41, 2.41, 2.42, 2.42, 2.42, 2.43]}, "guest_off_its_site_Å": 0.01, "largest_move_of_a_host_atom_Å": 0.13, "the_cell's_moment_μB": 0, "highest_filled_orbital": {"eV": -0.2, "percent_on_the_guest": 0}, "lowest_empty_orbital": {"eV": 1.61, "percent_on_the_guest": 14}}, "-1": {"nearest_atoms_Å": {"S": [2.47, 2.47, 2.48, 2.48, 2.49, 2.49]}, "guest_off_its_site_Å": 0.01, "largest_move_of_a_host_atom_Å": 0.07, "the_cell's_moment_μB": 1, "moment_on_the_guest_μB": 0.18, "highest_filled_orbital": {"eV": 1.08, "percent_on_the_guest": 17}, "lowest_empty_orbital": {"eV": 1.91, "percent_on_the_guest": 17}}, "-2": {"nearest_atoms_Å": {"S": [2.55, 2.54, 2.57, 2.57, 2.57, 2.58]}, "guest_off_its_site_Å": 0.01, "largest_move_of_a_host_atom_Å": 0.07, "the_cell's_moment_μB": 0, "highest_filled_orbital": {"eV": 1.32, "percent_on_the_guest": 19}, "lowest_empty_orbital": {"eV": 2.1, "percent_on_the_guest": 0}}}}}, "structure": {"host": {"relaxed_in": "r²SCAN+rVV10", "relaxed_by": "our DFT code", "cell": {"a": 3.63, "c": 5.88}, "sites": [["Hf", "1a", 0, 0, 0], ["S", "2d", "1/3", "2/3", 0.2446]], "starting_structure": "a calculated one from the Materials Project"}, "defect_in_r²SCAN+rVV10": {"supercell_vectors_Å": [[10.891, 0.0, 0.0], [5.446, 9.432, 0.0], [0.0, 0.0, 11.76]], "the_16_nearest_atoms_from_the_guest_by_charge_Å": {"+2": [["S", 1.91, 0.92, -0.68], ["S", -1.83, 0.94, -0.88], ["S", 0.12, -2.17, -0.56], ["S", -0.37, 0.45, 2.19], ["S", -1.9, -0.94, 2.35], ["S", 2.17, -1.28, 2.41], ["Hf", -1.89, 3.04, 0.7], ["Hf", -1.71, -3.18, 0.94], ["Hf", -3.71, -0.11, 0.64], ["Hf", 3.69, -0.2, 0.9], ["Hf", 2.14, 3.17, 0.57], ["Hf", 1.98, -3.18, 1.01], ["S", 0.09, 3.93, -0.57], ["S", 0.09, 2.0, -3.66], ["S", -1.73, -1.15, -3.67], ["S", -3.5, -2.26, -0.62]], "0": [["S", 0.0, 2.0, 1.39], ["S", 1.73, -1.01, 1.38], ["S", -1.73, 1.0, -1.4], ["S", -1.74, -1.01, 1.4], ["S", 0.0, -2.0, -1.4], ["S", 1.74, 1.0, -1.41], ["Hf", -1.81, 3.13, -0.01], ["Hf", 1.81, 3.13, -0.03], ["Hf", 1.81, -3.13, -0.01], ["Hf", -3.62, -0.01, 0.01], ["Hf", 3.62, 0.0, -0.03], ["Hf", -1.81, -3.14, 0.01], ["S", 3.63, 2.09, 1.41], ["S", -3.63, 2.1, 1.43], ["S", 0.0, -4.2, 1.42], ["S", -3.63, -2.1, -1.43]], "-1": [["S", 1.79, -1.02, 1.39], ["S", -1.79, -1.03, 1.39], ["S", 1.78, 1.02, -1.41], ["S", 0.0, 2.07, 1.4], ["S", -1.8, 1.03, -1.41], ["S", -0.01, -2.07, -1.42], ["Hf", 1.79, -3.11, -0.01], ["Hf", -1.8, 3.11, -0.02], ["Hf", 1.81, 3.12, -0.02], ["Hf", -1.81, -3.12, 0.0], ["Hf", 3.62, 0.0, -0.02], ["Hf", -3.62, -0.01, -0.01], ["S", 0.0, -4.2, 1.42], ["S", -3.64, 2.1, 1.42], ["S", 3.64, -2.1, -1.45], ["S", 0.0, 4.2, -1.44]], "-2": [["S", -1.85, -1.06, 1.39], ["S", 1.85, 1.06, -1.4], ["S", 1.87, -1.06, 1.42], ["S", -1.87, 1.05, -1.43], ["S", 0.01, 2.15, 1.43], ["S", -0.02, -2.16, -1.44], ["Hf", -1.79, 3.08, 0.0], ["Hf", 1.79, -3.09, -0.01], ["Hf", 1.81, 3.12, 0.0], ["Hf", -1.81, -3.12, -0.01], ["Hf", -3.62, -0.01, -0.01], ["Hf", 3.62, 0.0, 0.0], ["S", 0.0, 4.2, -1.44], ["S", -0.01, -4.2, 1.43], ["S", -3.65, 2.09, 1.43], ["S", 3.65, -2.1, -1.44]]}}}, "notes": {"on all the methods": ["Charges from +2 to −2 were calculated, in a supercell of 54 atoms whose images lie 10.9 Å apart. There, at one mean-value k-point, away from Γ, VASP relaxed 56 defect structures with PBEsol, and then, with r²SCAN+rVV10, the best at each charge that the defect held. A relaxation stops, often at its first step in the second functional, once it is predicted to gain under 4 meV more in the first or 8 meV in the second (16 after its first step), and that gain is counted. One that runs out of steps may have up to 50 meV left. The size correction (after Kumagai and Oba) uses a static permittivity of 5 to 36 by axis. Of the structures in PBEsol, 32 began from random distortions, at charges of +2, 0, −1 and −2, and eleven of these came to no usable end. Where PBEsol left other forms near the best there, the lowest few were relaxed in r²SCAN+rVV10 too. Last, four in PBEsol began from the best structure of a nearby charge. That stage found no clearly lower state that is counted.", "That near the valence-band top, and at so high a charge, (+2/0) may not lie in the gap at all, given the error of the correction for the cell's size.", "An electron that might trap itself beside it wasn't sought.", "This Ge has no valence electron left to give once the defect's charge is 0, so at +2 the further holes are on the host's atoms.", "Only the nearest neighbours are listed, so longer bonds may be left out.", "Every value leaves out spin–orbit coupling, which in r²SCAN+rVV10 hardly changes the host's gap.", "The host was relaxed with its symmetry kept. On a coarser k-mesh that both codes took, VASP's gap with the supercell's PAW files differs from our DFT code's in HSE06 by −0.019 eV (−1.0%), and in DD-RSH-CAM by −0.070 eV (−3.4%). The conduction-band bottom is set by our DFT code's gap, so depths below it from VASP's cells would change by as much against VASP's own.", "DD-RSH-CAM's share of exact exchange comes from the electronic permittivity in r²SCAN, and wasn't made self-consistent. Fitted to the screening in the random-phase approximation on r²SCAN's bands, its inverse range is 1.31 Å⁻¹.", "The search can still miss a lower structure. In 91 settled defects of a random sample, twelve further random starting structures at each charge that they held lowered the least energy at some Fermi level by over 0.1 eV in 11, in r²SCAN's first supercell. The median of those falls was 0.4 eV (17% of the gap), and the largest 1.9 eV. Counting unstable charges too, 27 of 424 states fell by over 0.1 eV. This record's values include no such further random structures.", "To scale any error here, 0.1 eV is 5.4% of this crystal's gap in HSE06. The tests and other runs of ours that the methods' notes cite mostly used earlier builds of the programs."], "on r²SCAN+rVV10": ["Aligned by the mean electrostatic potential, HSE06's valence-band top lies 0.30 eV below r²SCAN+rVV10's, and its conduction-band bottom 0.20 eV above r²SCAN+rVV10's, whose gap is 1.35 eV with the supercell's settings. Unless it is said below, a deep level stays put while those edges move, so its depth changes by that edge's shift.", "With r²SCAN+rVV10, VASP also relaxed the states that are stable or nearly so in a larger supercell, of 108 atoms whose images lie 13.9 Å apart, and corrected them likewise. That changed their energies by −0.14 eV at +2, −0.02 eV at +1, 0.00 eV at 0, −0.02 eV at −1 and −0.28 eV at −2. In that cell they and the perfect crystal were last relaxed with four k-points in place of one, which by itself changed their energies by up to 0.03 eV. The results include those changes, while the structures and the relaxation that follows a capture are the first cell's. Any other charge takes the change of the nearest one that was repeated. Counting from the valence-band top, the first cell alone gave (0/−1) at 1.12 eV; (−1/−2) at 1.44 eV. A still larger cell might move (−1/−2) by up to as much again, either way.", "The level (+2/0) takes more than one electron at once (negative U), and there the charge +1 lies 1.30 eV higher.", "At a charge of 0, it has 6 S at 2.44 Å, where Hf had 6 S at 2.54 Å. At a charge of −1, with one unpaired electron, it has 6 S at 2.50 Å, where Hf had 6 S at 2.54 Å. At a charge of +2, it has 4 S at 2.23 to 2.27 Å, where Hf had 6 S at 2.54 Å (of which 2 S are now 3.17 to 3.49 Å away), and lies 0.8 Å off the site, and one S atom has moved 1.6 Å towards the defect's site, and two S have formed a bond of 2.07 Å. At a charge of −2, it has 6 S at 2.55 to 2.59 Å, where Hf had 6 S at 2.54 Å.", "At a charge of −1 the defect can capture a hole from the valence-band top, which frees 1.11 eV. The atoms then move, by 1.3 amu^½ Å in mass-weighted distance, and give 0.35 eV to phonons, so the emission peaks at 0.75 eV. Of that relaxation, 0.21 eV is the correction for the cell's size, mostly for the ions' polarisation beyond it. The motion and its forces are only those within the cell. By the forces that set off that motion, the phonons' mean energy is 33 meV, and so the Huang–Rhys factor is 11. That makes the band 0.25 eV wide at half its height in the cold, and 0.34 eV at 300 K. The two states' parabolas cross 0.40 eV up, which is the classical barrier to capture without light. Any error in HSE06's gap passes into these energies. Stiff modes rule the phonons' mean energy, so the Huang–Rhys factor is a lower bound. In our tests of an earlier version of this method in GaN, emission peaks were 0.15 to 0.9 eV too low, or 4 to 26% of its gap.", "With the Fermi level at the valence-band top, the formation energy is 2.36 eV at a charge of +1. By these runs that charge is never stable.", "With the Fermi level less than 0.17 eV below the conduction-band bottom its energy is below zero, so it would form until it had pushed the Fermi level back.", "The level (+2/0) lies inside r²SCAN's own valence band, and would leave the gap if it moved with that edge to HSE06's. The charge −1 is stable by only 0.03 eV, which is within this method's error, so it may not be stable at all.", "The chemical potentials rest on energies at 0 K in r²SCAN+rVV10, by our DFT code, of the elements, the host and any competing phases, each relaxed within its symmetry and searched for lower magnetic states in small cells. Those phases were picked from lists of known and predicted crystals by earlier calculations and learned potentials' estimates, so one may have been missed. Unmeasured cells that seem to be only the host with a little of the guest weren't counted.", "The formation energy depends only on the difference between the two chemical potentials, and other pairs may give the same."], "on HSE06": ["Our DFT code then relaxed the perfect cell and five of the defect's structures in HSE06, on the same lattice but without dispersion forces. The perfect cell's atoms moved by up to 0.01 Å, which gained 0.01 eV, and the defect's structures were given the same moves beforehand. The valence-band top and the gap of 1.86 eV are HSE06's by our DFT code for the crystal's own cell, whose atoms were relaxed likewise, but on a k-mesh and with its symmetry kept. That widened the gap by 0.01 eV.", "At each structure's end our DFT code searched for a lower electronic state, with the net spin free. The atoms were held in that search, so it can miss a state that is lower only once they have moved. For the states that count it found none more than 0.03 eV lower.", "With r²SCAN+rVV10, VASP also relaxed the states that are stable or nearly so in a larger supercell, of 108 atoms whose images lie 13.9 Å apart, and corrected them likewise. That changed their energies by −0.14 eV at +2, −0.02 eV at +1, 0.00 eV at 0, −0.02 eV at −1 and −0.28 eV at −2. In that cell they and the perfect crystal were last relaxed with four k-points in place of one, which by itself changed their energies by up to 0.03 eV. HSE06 wasn't run in that cell, and its energies at those charges are given the same changes. A still larger cell might move a level by up to as much again, either way. Any other charge takes the change of the nearest one that was repeated.", "As the Fermi level rises through the gap, the defect's charge goes from +2 to 0, then −1, then −2. (+2/0) lies 0.11 eV above the valence-band top and 1.75 eV below the conduction-band bottom. It takes more than one electron at once (negative U), and there the charge +1 lies 1.23 eV higher. (0/−1) lies 1.21 eV above the valence-band top and 0.65 eV below the conduction-band bottom. (−1/−2) lies 1.26 eV above the valence-band top and 0.61 eV below the conduction-band bottom.", "Counting from the valence-band top, the study from r²SCAN+rVV10's energies, in HSE06's gap of 1.85 eV on r²SCAN's structure, has (+2/0) at 0.03 eV; (0/−1) at 1.11 eV; (−1/−2) at 1.17 eV.", "At a charge of 0, it has 6 S at 2.42 Å, where Hf had 6 S at 2.55 Å. At a charge of −1, with one unpaired electron, it has 6 S at 2.49 Å, where Hf had 6 S at 2.55 Å. At a charge of +2, it has 4 S at 2.21 to 2.24 Å, where Hf had 6 S at 2.55 Å (of which 2 S are now 3.15 to 3.48 Å away), and lies 0.8 Å off the site, and one S atom has moved 1.6 Å towards the defect's site, and two S have formed a bond of 2.07 Å. At a charge of −2, it has 6 S at 2.55 to 2.59 Å, where Hf had 6 S at 2.55 Å.", "The defect's own relaxation in HSE06 gained 0.03 eV at +2, 0.04 eV at +1, 0.04 eV at 0, 0.03 eV at −1 and 0.03 eV at −2.", "At a charge of −1 the defect can capture a hole from the valence-band top, which frees 1.21 eV. The atoms then move, by 1.4 amu^½ Å in mass-weighted distance, and give 0.41 eV to phonons, so the emission peaks at 0.80 eV. Of that relaxation, 0.22 eV is the correction for the cell's size, mostly for the ions' polarisation beyond it. The motion and its forces are only those within the cell. By the forces that set off that motion, the phonons' mean energy is 35 meV, and so the Huang–Rhys factor is 12. That makes the band 0.28 eV wide at half its height in the cold, and 0.37 eV at 300 K. The two states' parabolas cross 0.40 eV up, which is the classical barrier to capture without light. Any error in HSE06's gap passes into these energies. Stiff modes rule the phonons' mean energy, so the Huang–Rhys factor is a lower bound. This hybrid's light, as it's calculated here, wasn't checked against measurement.", "The charge −1 is stable by only 0.03 eV, which is within this method's error, so it may not be stable at all."], "on DD-RSH-CAM": ["Our DFT code then relaxed the perfect cell and five of the defect's structures in DD-RSH-CAM, on the same lattice but without dispersion forces. The perfect cell's atoms moved by up to 0.01 Å, which gained 0.02 eV, and the defect's structures were given the same moves beforehand. The valence-band top and the gap of 2.07 eV are DD-RSH-CAM's by our DFT code for the crystal's own cell, whose atoms were relaxed likewise, but on a k-mesh and with its symmetry kept. That hardly changed the gap. DD-RSH-CAM's share of exact exchange falls from 100% at short range to 13% at long range, which is the inverse of the crystal's electronic permittivity, and is half way between at 0.4 Å. Where a band edge is made of d levels whose shell isn't full, DD-RSH-CAM's gap can be far too wide: by 1 to 3 eV in the monoxides from MnO to NiO (Liu et al., 2020, J. Phys.: Condens. Matter 32, 015502). In our tests it is 0.7 eV too wide in TiO₂, whose shell is empty, and in LiCoO₂, whose cobalt has no moment, it is 6.5 eV where HSE06 gives 4.2.", "At each structure's end our DFT code searched for a lower electronic state, with the net spin free. The atoms were held in that search, so it can miss a state that is lower only once they have moved. For the states that count it found none more than 0.03 eV lower.", "With r²SCAN+rVV10, VASP also relaxed the states that are stable or nearly so in a larger supercell, of 108 atoms whose images lie 13.9 Å apart, and corrected them likewise. That changed their energies by −0.14 eV at +2, −0.02 eV at +1, 0.00 eV at 0, −0.02 eV at −1 and −0.28 eV at −2. In that cell they and the perfect crystal were last relaxed with four k-points in place of one, which by itself changed their energies by up to 0.03 eV. DD-RSH-CAM wasn't run in that cell, and its energies at those charges are given the same changes. A still larger cell might move a level by up to as much again, either way. Any other charge takes the change of the nearest one that was repeated.", "As the Fermi level rises through the gap, the defect's charge goes from +2 to 0, then −1, then −2. (+2/0) lies 0.22 eV above the valence-band top and 1.85 eV below the conduction-band bottom. It takes more than one electron at once (negative U), and there the charge +1 lies 1.27 eV higher. (0/−1) lies 1.37 eV above the valence-band top and 0.69 eV below the conduction-band bottom. (−1/−2) lies 1.44 eV above the valence-band top and 0.62 eV below the conduction-band bottom.", "Counting from the valence-band top, the study from r²SCAN+rVV10's energies, in HSE06's gap of 1.9 eV, has (+2/0) at 0.03 eV; (0/−1) at 1.11 eV; (−1/−2) at 1.17 eV. That puts (+2/0) 1.82 eV, (0/−1) 0.75 eV and (−1/−2) 0.68 eV below HSE06's conduction-band bottom.", "At a charge of 0, it has 6 S at 2.42 Å, where Hf had 6 S at 2.55 Å. At a charge of −1, with one unpaired electron, it has 6 S at 2.48 Å, where Hf had 6 S at 2.55 Å. At a charge of +2, it has 4 S at 2.22 to 2.24 Å, where Hf had 6 S at 2.55 Å (of which 2 S are now 3.15 to 3.48 Å away), and lies 0.8 Å off the site, and one S atom has moved 1.6 Å towards the defect's site, and two S have formed a bond of 2.06 Å. At a charge of −2, it has 6 S at 2.54 to 2.58 Å, where Hf had 6 S at 2.55 Å.", "The defect's own relaxation in DD-RSH-CAM gained 0.02 eV at +2, 0.04 eV at +1, 0.03 eV at 0, 0.03 eV at −1 and 0.02 eV at −2.", "At a charge of −1 the defect can capture a hole from the valence-band top, which frees 1.37 eV. The atoms then move, by 1.4 amu^½ Å in mass-weighted distance, and give 0.39 eV to phonons, so the emission peaks at 0.98 eV. Of that relaxation, 0.21 eV is the correction for the cell's size, mostly for the ions' polarisation beyond it. The motion and its forces are only those within the cell. By the forces that set off that motion, the phonons' mean energy is 35 meV, and so the Huang–Rhys factor is 11. That makes the band 0.28 eV wide at half its height in the cold, and 0.36 eV at 300 K. The two states' parabolas cross 0.62 eV up, which is the classical barrier to capture without light. Any error in DD-RSH-CAM's gap passes into these energies. Stiff modes rule the phonons' mean energy, so the Huang–Rhys factor is a lower bound. This hybrid's light, as it's calculated here, wasn't checked against measurement.", "The charge −1 is stable by only 0.03 eV, which is within this method's error, so it may not be stable at all."]}, "run_times": ["HSE06 single point, with a search for lower states, in our DFT code, 2 runs (54 atoms): 81 to 207 s each on 8 vCPUs (AMD EPYC).", "HSE06 relaxation, with a search for lower states, in our DFT code, 6 runs (54 atoms): 173 to 1,189 s each on 8 vCPUs (AMD EPYC, Intel Xeon).", "HSE06 band edges of the host in our DFT code (3 atoms): 7 s on 16 vCPUs (AMD EPYC).", "HSE06 relaxation of the host's own cell in our DFT code (3 atoms): 13 s on 8 vCPUs (Intel Xeon).", "HSE06 band edges of the host in our DFT code (3 atoms): 11 s on 8 vCPUs (AMD EPYC).", "DD-RSH-CAM single point, with a search for lower states, in our DFT code, 2 runs (54 atoms): 128 to 289 s each on 8 vCPUs (AMD EPYC).", "DD-RSH-CAM relaxation, with a search for lower states, in our DFT code, 6 runs (54 atoms): 166 to 1,694 s each on 8 vCPUs (AMD EPYC, Intel Xeon).", "DD-RSH-CAM band edges of the host in our DFT code (3 atoms): 7 s on 16 vCPUs (AMD EPYC).", "DD-RSH-CAM relaxation of the host's own cell in our DFT code (3 atoms): 11 s on 8 vCPUs (AMD EPYC).", "DD-RSH-CAM band edges of the host in our DFT code (3 atoms): 16 s on 8 vCPUs (Intel Xeon).", "HSE06 single point of a reference in our DFT code, 2 runs (2 atoms): 16 to 21 s each on 8 vCPUs (AMD EPYC).", "r²SCAN+rVV10 single point, with a search for lower states, in our DFT code, 5 runs (54 atoms): 45 to 129 s each on 8 vCPUs (AMD EPYC, Intel Xeon).", "r²SCAN+rVV10 single point of a reference in our DFT code, 2 runs (2 atoms): 5 s each on 8 vCPUs (AMD EPYC, Intel Xeon).", "G₀W₀ of the host in our DFT code (3 atoms): 11 s on 16 vCPUs (AMD EPYC).", "G₀W₀ of a doped supercell in our DFT code, 2 runs (54 atoms): 82 to 113 s each on 16 vCPUs (AMD EPYC)."]}